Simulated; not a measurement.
{"formula": "C6H10CoO6", "space_group": "C2/c", "property": "band gap and magnetic moments under pressure", "method": {"name": "r²SCAN+U+rVV10 (U = 2.3 eV on Co), from cells of slightly less and more volume with the shape and atoms relaxed, at 0 K", "program": "dft", "known_error": "In our tests of r²SCAN on nine mostly stiff crystals without moments, the gap's dE/d ln V was on average 1.0 eV from the measured one and its dE/dP 7 meV per GPa, though a soft crystal's error per GPa can be many times that, and those tests say nothing of a magnet's slopes."}, "notes": ["The remaining notes are on the crystal's structure and ground state.", "In our tests on oxides, the gap in r²SCAN with a U missed measured ones by 0.5 eV on average, and was about as often too wide as too narrow.", "r²SCAN+U+rVV10 can choose the wrong magnetic order, or give one to a crystal that really has none."], "caution": "The crystal's structure or ground state is in some doubt; see the notes after the results.", "structure": {"cell": {"a": 15.441, "b": 7.02, "c": 8.114, "beta": 115.57}, "sites": [["Co", "4c", 0.25, 0.25, 0], ["H", "8f", 0.041, 0.163, 0.9281], ["H", "8f", 0.0653, 0.3194, 0.4102], ["H", "8f", 0.0872, 0.4657, 0.2531], ["H", "8f", 0.1751, 0.298, 0.388], ["H", "8f", 0.1992, 0.4863, 0.6424], ["C", "8f", 0.041, 0.0423, 0.0114], ["C", "8f", 0.1199, 0.3968, 0.3861], ["C", "8f", 0.136, 0.0229, 0.651], ["O", "8f", 0.1394, 0.1582, 0.7551], ["O", "8f", 0.1602, 0.4571, 0.0201], ["O", "8f", 0.2106, 0.0642, 0.1604]], "relaxed_in": "r²SCAN+U+rVV10 (U = 2.3 eV on Co)", "starting_structure": "a measured one from the Crystallography Open Database"}, "values": {"gap_slope_with_pressure_meV_per_GPa": -95.8, "gap_slope_with_log_volume_eV": 3.2, "least_direct_gap_slope_with_log_volume_eV": 3.3, "log_moment_slope_with_log_volume": -0.03, "hydrostatic_bulk_modulus_GPa": 33.4}, "ground_state": {"method": "r²SCAN+U+rVV10", "program": "dft", "energy_above_hull_meV_per_atom": 171, "band_gap_eV": 2.73, "magnetic_order": "antiferromagnetic"}, "notes_on_the_results": {"notes": ["With 2% less and more volume (steps of 0.02 in ln V), and the shape and atoms relaxed, in the same magnetic order, the pressure changes by +0.70 and −0.63 GPa, which is a bulk modulus of 33.4 GPa. Each 1% of volume changes a by 0.30%, b by 0.61% and c by 0.22%, and the angles too.", "The r²SCAN+U+rVV10 gap changes by −62 meV when squeezed and by +65 meV when stretched, so dE/d ln V is 3.20 eV and dE/dP is −95.8 meV per GPa.", "The least direct gap changes by −64 meV when squeezed and by +68 meV when stretched, so its dE/d ln V is 3.30 eV and its dE/dP is −98.8 meV per GPa.", "The integral of the spin density's size, which is 0.13 μB per atom, changes by +0.06% when squeezed and by −0.06% when stretched, so d ln m/d ln V is −0.03.", "The remaining notes are on the crystal's structure and ground state.", "The lowest calculated mixture of competing phases rests on the fitted energy of Co, with which that metal's compounds are usually off by 0.1 eV for each of its atoms, and seldom by over 0.3. Alloys and other metal-rich compounds of Co are left out in r²SCAN+U+rVV10, and one of them might lower the mixture."]}, "run_times": {"this_property": ["r²SCAN+U+rVV10 relaxation in a fixed cell, 7 runs (46 atoms, 120 k-points, spin-polarised): from 92 s (4 steps) to 3.8 min (8 steps) on 16 vCPUs (AMD EPYC), summing to 19 min.", "r²SCAN+U+rVV10 single point with band energies, 3 runs (46 atoms, 120 k-points, spin-polarised): from 32 s to 65 s (both of those: bands at 50 k-points) on 16 vCPUs (AMD EPYC), summing to 2.5 min.", "Together these used 5.7 vCPU-hours."]}}